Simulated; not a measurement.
{"formula": "GeP", "space_group": "I4mm", "property": "surface energy and work function", "of": {"face": "(1 0 0)", "termination": "GeP, with GeP at 1.77 Å beneath it as cut"}, "method": {"name": "r²SCAN on a slab", "program": "dft", "known_error": "In our r²SCAN tests, work functions were 0.2 eV too low on average and up to 0.7 (37 faces of 16 crystals), and five elements' mean surface energies within 21% of measurement; compounds' are untested."}, "notes": ["The surface stress is rough: in our test on one face of a metal, it went from 0.8 to 1.9 N/m with the mesh and the thickness.", "The cut breaks 19.8 Ge–P (2.55 Å) bonds per nm², for the two new faces together.", "The slab is bare and stoichiometric. A learned potential (PET-OMat) chose its cut and starting positions, from which r²SCAN relaxed it. A reconstruction may have been missed, and no other thickness was tried.", "The remaining notes are on the crystal's structure and ground state.", "A real form can lie above another if it is made at high pressure or temperature. DFT can also misrank two forms, as r²SCAN puts rutile above anatase, and hcp Co above bcc."], "caution": "Some of these results are doubtful; see the notes after them.", "structure": {"cell": {"a": 3.538, "c": 5.714}, "sites": [["Ge", "2a", 0, 0, 0], ["P", "2a", 0, 0, 0.4169]], "relaxed_in": "r²SCAN", "starting_structure": "a calculated one from the Materials Project", "slab": {"atoms": 18, "thickness_A": 15.9, "surface_cell": {"a": 3.54, "b": 5.71, "gamma": 90.0}}}, "values": {"surface_energy_J_per_m2": 0.37, "work_function_eV": 4.87, "tensile_surface_stress_averaged_over_directions_N_per_m": -3.1, "outer_atoms_move_out_from_slab_middle_A": {"P": 0.04, "Ge": 0.2}}, "ground_state": {"method": "r²SCAN", "program": "dft", "energy_above_hull_meV_per_atom": 102, "magnetic_order": "none"}, "notes_on_the_results": {"notes": ["Relaxing moves Ge atoms by up to 1.1 Å, so the values are of a face that has rearranged, and may no longer end as it was cut.", "The atoms of so soft a crystal can stay where the learned potential left them, with forces under the limit, so the outer atoms' moves are unsure.", "The remaining notes are on the crystal's structure and ground state.", "The crystal lies 102 meV per atom above another structure of this formula, a measured one (COD 1562070) in space group C2/m, whose strongest bonds, judged by their lengths, form layers."]}, "run_times": {"this_property": ["The learned potential PET-OMat, first guess at the structure, which DFT may not use (2 atoms): 7 s on 4 vCPUs (AMD EPYC).", "The learned potential PET-OMat, screening and relaxations of candidate slabs, 3 runs (at most 112 atoms): from 14 s (1 face) to 1.7 min (12 faces) on 16 vCPUs, summing to 2.5 min.", "r²SCAN relaxation in a fixed cell, 3 runs (cell with vacuum): from 11 s (10 atoms, 121 k-points, 4 steps) to 29 s (18 atoms, 77 k-points, 4 steps) on 16 vCPUs (AMD EPYC), summing to 56 s.", "r²SCAN single point, 4 runs: from 7 s (10 atoms, 256 k-points, cell with vacuum) to 67 s (18 atoms, 160 k-points, cell with vacuum) on 16 vCPUs, summing to 1.7 min.", "r²SCAN single point, 2 runs (2 atoms): 26 s (5,850 k-points) and 53 s (5,632 k-points) on 4 vCPUs (AMD EPYC).", "Together these used 88 vCPU-minutes.", "These runs were for 3 cuts of its faces together."]}}